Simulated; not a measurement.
{"formula": "CaAu2S2", "space_group": "I4_1/amd", "property": "dielectric response", "method": {"name": "r²SCAN perturbation theory, at 0 K", "program": "dft", "known_error": "In our tests against measurements, in r²SCAN, electronic permittivities over 5, in transition metals' compounds, were typically 16% too high (12 crystals), and static ones under 20 in those compounds were 13% off (10, mostly measured at room temperature)."}, "notes": ["The indices and the reflectance, at normal incidence, hold well below the gap and above the vibrations, and the polarisability is by Clausius and Mossotti's relation. A single permittivity is a mean over directions, and the single index and the reflectance follow from the mean electronic permittivity. The principal indices are listed lowest first, and the birefringence is their spread.", "Tensors have x along a and y in the plane of a and b, and a Born tensor is that of the atom at its site's listed position, with a row for each direction of the field.", "The listed frequencies are harmonic, at Γ and transverse, with each degenerate set given once. Stability away from Γ wasn't calculated.", "The values leave out spin–orbit coupling.", "The remaining notes are on the crystal's structure and ground state.", "The gap in r²SCAN is typically 20 to 30% too narrow, by our tests.", "With spin–orbit coupling a gap in r²SCAN is usually too narrow, so it needn't be nearer the real one than the gap without."], "caution": "Some of these results are doubtful; see the notes after them.", "structure": {"origin_choice": 2, "cell": {"a": 6.012, "c": 12.358}, "sites": [["Ca", "4a", 0, 0.75, 0.125], ["Au", "8d", 0, 0, 0.5], ["S", "8e", 0, 0.25, 0.1069]], "relaxed_in": "r²SCAN", "starting_structure": "a guess, made by putting other elements into another crystal's structure, and relaxing or resizing it with learned potentials"}, "values": {"static_permittivity": 16.5, "electronic_permittivity": 7.07, "ionic_permittivity": 9.38, "refractive_index": 2.66, "principal_refractive_indices": [2.631, 2.674, 2.674], "birefringence": 0.044, "reflectance_below_the_gap": 0.206, "electronic_polarisability_Å3_per_formula_unit": 17.8, "static_permittivity_tensor": [[18.5, 0, 0], [0, 18.5, 0], [0, 0, 12.3]], "electronic_permittivity_tensor": [[7.15, 0, 0], [0, 7.15, 0], [0, 0, 6.92]], "born_charges_e": [{"site": "Ca", "mean": 2.89, "tensor": [[2.76, 0, 0], [0, 2.76, 0], [0, 0, 3.13]]}, {"site": "Au", "mean": 0.33, "tensor": [[-0.23, 0, 0], [0, 0.55, 0.6], [0, 0, 0.67]]}, {"site": "S", "mean": -1.77, "tensor": [[-1.44, 0, 0], [0, -1.63, 0], [0, 0, -2.23]]}], "infrared_active_frequencies_cm-1": [40, 65, 74, 75, 154, 158, 314, 344], "permittivity_that_each_adds": [0.62, 0.23, 0.02, 4.24, 1.35, 2.33, 0.17, 0.43], "other_optical_frequencies_cm-1": [47, 47, 50, 76, 87, 140, 163, 291, 350, 354, 373], "highest_polar_longitudinal_frequency_cm-1": 378}, "ground_state": {"method": "r²SCAN", "program": "dft", "energy_above_hull_meV_per_atom": 82, "magnetic_order": "none"}, "notes_on_the_results": {"notes": ["The k-mesh may be coarse for the vibrations. It wasn't refined further, since a small error in their forces would change the static permittivity by under 4%.", "Of the 9.38 that the ions add to the mean permittivity, 4.24 comes from the vibration at 75 cm⁻¹ (kinetic energy 68% Ca and 23% Au), 2.33 from that at 158 cm⁻¹ (81% S and 17% Ca) and 1.35 from that at 154 cm⁻¹ (82% Ca and 18% Au). The lowest vibration that adds 0.1 or more is at 40 cm⁻¹ (91% Au), and adds 0.62. The polar vibrations' mean frequency, weighted by what each adds and taken over inverse squares, is 83 cm⁻¹.", "The lowest optical vibration's kinetic energy is 91% Au, and the highest one's 98% S.", "The structure's symmetry forbids piezoelectricity."]}, "run_times": {"this_property": ["r²SCAN DFPT Γ-point phonons, permittivity and Born charges with their ground state (10 atoms, 75 k-points, further k-points of its own for the field's response): 53 s on 16 vCPUs (Intel Xeon)."]}}